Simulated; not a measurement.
{"formula": "TlBaNpS4", "space_group": "I4mm", "property": "refractive index and optical absorption", "method": {"name": "r²SCAN+rVV10 by independent particles, moved to HSE06's gap, without excitons, local fields, phonons or spin–orbit coupling", "program": "dft", "known_error": "In our test on PbTe, whose gap spin–orbit coupling nearly closes, this method falsely made it a solar cell of 28% efficiency."}, "notes": ["Spin–orbit coupling, which is left out, splits a partly filled f shell, and may change the gap and this spectrum markedly.", "The onsets share the error of HSE06's gap. We have no test on such magnets, and in our tests on four magnetic dioxides of actinides HSE06 missed the measured gap by 0.3 eV on average.", "The remaining notes are on the crystal's structure and ground state.", "A partly filled 5f shell has several states in r²SCAN, and a calculation can end in one that is up to 0.1 eV per atom above the lowest, with another gap and another ranking of the magnetic orders.", "The ground state's moments on neptunium are the spins alone, without the orbital moments that spin–orbit coupling brings. The real moments on neptunium, and their order, may be quite different, or they may vanish.", "r²SCAN puts the filled 5f levels of neptunium too high and the empty ones too low, so the real gap may be much wider than r²SCAN's.", "The ground state's two gaps alone don't show whether spin–orbit coupling has inverted the bands.", "With spin–orbit coupling a gap in r²SCAN+rVV10 is usually too narrow, unless the bands are inverted, so it needn't be nearer the real one than the gap without.", "r²SCAN+rVV10 can choose the wrong magnetic order, or give one to a crystal that really has none."], "caution": "Some of these results are doubtful; see the notes after them.", "values": {"refractive_index_at_long_wavelengths": 2.71, "electronic_permittivity": 7.37, "refractive_index_at_589_nm": 3.0, "refractive_index_at_589_nm_by_polarisation": {"across c": 2.92, "along c": 3.15}, "birefringence_at_long_wavelengths": 0.255, "birefringence_at_589_nm": 0.392, "abbe_number": null, "onset_of_direct_absorption_at_1_per_μm_eV": 1.54, "onset_above_band_gap_eV": 0.05, "onset_of_direct_absorption_at_10_per_μm_eV": 1.77, "direct_absorption_at_589_nm_per_μm": 17, "efficiency_of_an_ideal_solar_cell_0.5_μm_thick_by_direct_absorption_percent": 30.6}, "structure": {"cell": {"a": 5.187, "c": 15.464}, "sites": [["Tl", "2a", 0, 0, 0], ["Ba", "2a", 0, 0, 0.2785], ["Np", "2a", 0, 0, 0.639], ["S", "2a", 0, 0, 0.4782], ["S", "2a", 0, 0, 0.8037], ["S", "4b", 0, 0.5, 0.1473]], "relaxed_in": "r²SCAN+rVV10", "starting_structure": "a calculated one from the Alexandria database"}, "ground_state": {"method": "r²SCAN+rVV10", "program": "dft", "energy_above_hull_meV_per_atom": 151, "magnetic_order": "antiferromagnetic", "kind_of_order_is_decided_in_this_method": false}, "notes_on_the_results": {"notes": ["Spin–orbit coupling takes much of r²SCAN+rVV10's gap, so this spectrum, which lacks it, may be far from the real one.", "Every transition is moved up by 0.54 eV, which makes the least direct gap 1.49 eV, as in HSE06. That is also its band gap, to within 0.02 eV.", "The transition across r²SCAN+rVV10's least direct gap is forbidden or nearly so: its Kane energy 2|p|²/m is under 0.01 eV. The first transition at that point whose mean Kane energy is 1 eV or more lies 2.29 eV higher.", "The polarisations' onsets lie close together: their spread, from where one reaches 1 per μm to where all do, is 0.04 eV.", "Up to 8 eV, the mean ε₂, smoothed by 0.1 eV, has peaks of 4.7 at 2.9 eV, 8.7 at 5.3 eV and 8.4 at 5.9 eV.", "Light of 589 nm lies above the direct gap, so the index there is the real part of a complex one, which we haven't tested and which can change fast with the wavelength. The mean index doesn't rise from 656 nm to 486, where it is 2.90 and 2.83, so it has no Abbe number.", "Sunlight (AM1.5G) offers 29.6 mA/cm² above the band gap of 1.48 eV, of which a film 500 nm thick on a mirror, with no reflection at its front, absorbs 28.0. With only the radiative loss of a perfect absorber with that gap, a film's efficiency would be 30.6%.", "In a magnet one shift for all transitions is crude, and those within an ion's own shell, which colour many such crystals, are missing. Its magnetic order, with its orbitals, has less symmetry than the given structure, and so adds to any difference between polarisations. Domains, or warmth, would average that part out. With Tl and Np, spin–orbit coupling could lower the edge by anything from almost nothing to about 1.2 eV, and no value from this spectrum is corrected for that. If p, d or f levels of Tl and Np form a band edge, spin–orbit coupling mixes them, which can brighten a weak or forbidden transition, though not one that parity forbids. r²SCAN+rVV10 misplaces the f levels of Np, so the transitions from or to them are unreliable.", "The order of its spins splits polarisations that the given structure makes alike, so the spread of the onsets is unsure, and the birefringence may owe something to that order.", "The remaining notes are on the crystal's structure and ground state.", "The magnetic order is undecided, since the states that were compared may fill their orbitals differently.", "In its magnetic order, a distortion strains the crystal by up to 0.5% and shifts atoms by up to 0.03 Å, which is averaged out in the structure that is given."]}, "run_times": {"this_property": ["HSE06 single point with band energies, 2 runs (14 atoms, 24 k-points, bands at 4 k-points, spin-polarised): 14 to 40 min each on 16 vCPUs (Intel Xeon).", "PBEsol+U single point, 3 runs (14 atoms, 9 k-points, spin-polarised): 13 to 58 s each on 4 vCPUs (Intel Xeon), summing to 96 s.", "PBEsol+U search for the lowest filling of the orbitals (14 atoms, 9 k-points, spin-polarised, light settings): 2.2 min on 4 vCPUs (Intel Xeon).", "r²SCAN+rVV10 single point with independent-particle optics, 2 runs (14 atoms, 108 k-points, spin-polarised): 2.2 min (1 k-point for the optics, 57 empty bands) and 14 min (108 empty bands, k·p interpolation between the k-points) on 16 vCPUs (Intel Xeon).", "Together these used 19 vCPU-hours."]}}